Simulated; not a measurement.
{"formula": "Nb2AuAl", "space_group": "I4/mmm", "property": "optical response and colour of a metal", "method": {"name": "r²SCAN", "program": "dft", "known_error": "In our tests on 21 metals, its reflectance near 633 nm missed the measured one by 4 percentage points in the median, but by 19 to 28 in copper, TiN and AuAl₂, and in an earlier test by 38 in VN."}, "notes": ["The spectrum is that of independent particles, without local fields or spin–orbit coupling. The free electrons' damping isn't calculated, but taken as 0.1 eV. The transitions between bands are smeared by 0.1 eV, and their lifetimes, which would smooth peaks and dips, are left out.", "A reflectance is a flat surface's at normal incidence, and the colour is that of its mirror reflection in daylight. They and ε are means over polarisations. The film is free-standing and has that mean ε, and the sunlight is AM1.5G. The sphere is far smaller than the wavelength, and a value for a range is a mean over photon energy.", "r²SCAN puts the filled d bands of Au too high, so any transitions from them begin too low, in a true metal by some tenths of an eV.", "The lowest plasmon is taken as the first energy at which ε₁ rises through zero with an ε₂ under 2, or under 5 if that zero is sharp. The strongest peak of energy loss can lie far higher. Over 8 eV ε₁ often grazes zero, so the plasmon can be many eV wide, and another zero could have counted. Its energy hasn't been tested against measurement."], "structure": {"cell": {"a": 3.896, "c": 8.861}, "sites": [["Nb", "4d", 0, 0.5, 0.25], ["Au", "2a", 0, 0, 0], ["Al", "2b", 0, 0, 0.5]], "relaxed_in": "r²SCAN", "starting_structure": "a guess, made by putting other elements into another crystal's structure, and relaxing or resizing it with learned potentials"}, "values": {"unscreened_plasma_energy_of_free_electrons_eV": 5.22, "least_unscreened_plasma_energy_over_polarisations_eV": 4.24, "polarisation_of_plasmon_and_onset": "across c", "lowest_plasmon_eV": 17.3, "interband_onset_eV": null, "reflectance_percent": {"450 nm": 55, "550 nm": 54, "633 nm": 56, "650 nm": 56}, "permittivity_at_633_nm": {"ε1": 3.6, "ε2": 26}, "interband_ε2": {"0.5 eV": 46, "0.75 eV": 26, "1 eV": 18, "1.25 eV": 18, "1.5 eV": 21, "2 eV": 25, "3 eV": 19, "5 eV": 8.0}, "colour_CIELAB": {"L*": 79, "a*": -1, "b*": -1, "C*": 1}, "sunlight_absorbed_by_an_opaque_piece_percent": 42, "daylight_through_a_10_nm_film_percent": 17, "width_of_hyperbolic_range_eV": 0.0, "absorption_of_a_small_sphere_in_water_um2_per_um3": {"400 to 700 nm": 11, "700 to 1350 nm": 5.3}, "mean_interband_ε2_from_800_to_2500_nm": 23}, "ground_state": {"method": "r²SCAN", "program": "dft", "energy_above_hull_meV_per_atom": 0, "magnetic_order": "none"}, "notes_on_the_results": {"notes": ["The DFT code found the electrons' ground state again for the spectrum, with its own PAW datasets, at the structure that an earlier build had relaxed. The spectrum's ε₁ includes, at each photon energy, the part from the empty bands above those that are summed, and from the atoms' cores where their datasets allow that.", "The free electrons' plasma energy is 5.22 eV (5.6 across c and 4.2 along c). The plasmon is given for light polarised across c, where the crystal conducts best. That polarisation's ε₁ first rises through zero at 1.35 eV, but with an ε₂ of 20 that is too damped to count as a plasmon. The lowest zero that is sharp, or has little loss, is the plasmon at 17.30 eV. By axis, the lowest plasmons are: none under 8 eV (a zero at 1.35 eV is too damped) across c and 5.11 eV (a zero at 0.88 eV is too damped) along c.", "Up to 8 eV, the mean ε₂ of the transitions between bands has local peaks of 27 at 1.8 eV and 11 at 5.8 eV. For light polarised across c, the ε₂ of the transitions between bands is already over 1 at 0.3 eV, the lowest energy that is looked at, so no onset is given. A clear window, in which it stays under 1 just above the plasmon, is looked for only where the plasmon lies under 5 eV.", "At 633 nm, depending on the polarisation, it reflects 53% across c and 60% along c, a contrast of 7 points.", "Between 0.5 and 5 eV, a small sphere of it in water absorbs with its most prominent peak at 4.92 eV, where its cross-section for each volume is 64 μm² per μm³ and ε is −1.7 + 5.0i for the polarisation that absorbs most. The sphere's plasmon needs ε₁ near −3.5 and a small ε₂.", "From 6.01 eV to 7.77 eV, ε₁ is negative for one polarisation and positive for another, and that is the widest of several such stretches. But to count as hyperbolic it has to be larger in size than ε₂ in both, and no such range is 0.05 eV wide. Within that stretch it comes nearest at 7.08 eV, where ε is −4.3 + 8.2i across c and 3.4 + 6.8i along c.", "The remaining notes are on the crystal's structure and ground state.", "The crystal's relaxation began in space group Immm with 4 atoms in the primitive cell, and ended within 0.03 Å of the higher symmetry of space group I4/mmm."]}, "run_times": {"this_property": ["r²SCAN single point with independent-particle optics (4 atoms, 864 k-points, 32 empty bands, k·p interpolation between the k-points): 18 s on 16 vCPUs (Intel Xeon)."]}}